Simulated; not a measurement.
{"formula": "Ag3Cu3P2S8", "space_group": "P1", "property": "point defect", "of": {"defect": "interstitial H"}, "method": {"name": "HSE06 supercell at one k-point, with the atoms held where r²SCAN left them after a search in PBEsol, and corrected for its size", "program": "VASP 6.6.1, with our DFT code for the band gap and the permittivities, and pydefect 0.10.1 for the correction", "known_error": "Hydrogen's levels were 0.09 eV from measured ones on average in eight semiconductors."}, "notes": ["Charges from +1 to −1 were calculated, in a supercell of 64 atoms whose images lie 11.8 Å apart. There, at one mean-value k-point, away from Γ, VASP relaxed twelve defect structures with PBEsol, and then, with r²SCAN, the best at each charge that the defect held. A relaxation stops, often at its first step in the second functional, once it is predicted to gain under 4 meV more in the first or 8 meV in the second, and that gain is counted. One that runs out of steps may have up to 50 meV left. The size correction (after Kumagai and Oba) uses a static permittivity of 9.3 to 9.9 by axis.", "Only its likeliest places were calculated, so a lower one may have been missed. Only the nearest neighbours are listed, so longer bonds may be left out.", "The remaining notes are on the crystal's structure and ground state.", "r²SCAN puts Cu's and Ag's filled d levels too high, so such a compound's gap is typically 0.6 to 1.1 eV too narrow, and can close."], "structure": {"cell": {"a": 6.261, "b": 6.365, "c": 7.705, "alpha": 89.59, "beta": 89.63, "gamma": 89.48}, "sites": [["Ag", "1a", 0, 0, 0], ["Ag", "1a", 0.0079, 0.474, 0.7398], ["Ag", "1a", 0.4834, 0.2983, 0.4914], ["Cu", "1a", 0.0023, 0.4863, 0.2464], ["Cu", "1a", 0.4877, 0.8577, 0.7512], ["Cu", "1a", 0.494, 0.8416, 0.2468], ["P", "1a", 0.4944, 0.3482, 0.0019], ["P", "1a", 0.9805, 0.974, 0.4919], ["S", "1a", 0.313, 0.9351, 0.4967], ["S", "1a", 0.3624, 0.5026, 0.2161], ["S", "1a", 0.4001, 0.0326, 1.0012], ["S", "1a", 0.4005, 0.5022, 0.7772], ["S", "1a", 0.821, 0.363, 0.0141], ["S", "1a", 0.8521, 0.8471, 0.7159], ["S", "1a", 0.859, 0.8161, 0.278], ["S", "1a", 0.8894, 0.2846, 0.4752]], "relaxed_in": "r²SCAN", "starting_structure": "a calculated one from the Materials Project"}, "values": {"host_band_gap_eV": 2.33, "stable_charges": [1, -1], "transition_levels": [{"charges": "+1/-1", "above_valence_band_eV": 1.29, "below_conduction_band_eV": 1.05}]}, "ground_state": {"method": "r²SCAN", "program": "our DFT code", "energy_above_hull_meV_per_atom": 6, "magnetic_order": "none"}, "notes_on_the_results": {"notes": ["VASP then ran HSE06 on three of the defect's structures and on the perfect cell, with the atoms held. Those are the states that were stable in r²SCAN or might become so, and the hybrid hasn't tested any other charge. The valence-band top is the perfect cell's highest level, moved by r²SCAN's step from its k-point to the true top, and the gap of 2.3 eV is HSE06's by our DFT code.", "As the Fermi level rises through the gap, the defect's charge goes from +1 to −1. (+1/−1) lies 1.29 eV above the valence-band top and 1.05 eV below the conduction-band bottom. It takes more than one electron at once (negative U), and there the charge 0 lies 0.45 eV higher.", "Counting from the valence-band top, the study from r²SCAN's energies, in the same gap, has (+1/−1) at 1.22 eV.", "At a charge of +1, it has 1 S at 1.37 Å, and one Ag atom has moved 0.7 Å away from it. At a charge of −1, it has 1 P at 1.42 Å."]}, "run_times": {"this_property": ["Our DFT code, r²SCAN single point (16 atoms, 36 k-points): 21 s on 4 vCPUs (AMD EPYC).", "Our DFT code, HSE06 single point with band energies (16 atoms, 54 k-points, bands at 4 k-points): 3.0 min on 32 vCPUs (AMD EPYC).", "Our DFT code, r²SCAN single point with band energies (16 atoms, 64 k-points, bands at 4 k-points): 13 s on 16 vCPUs (AMD EPYC).", "Our DFT code, r²SCAN DFPT Γ-point phonons, permittivity and Born charges with their ground state (16 atoms, 54 k-points, further k-points of its own for the field's response): 3.4 min on 16 vCPUs (AMD EPYC).", "pydefect, finite-size charge corrections, 18 runs: 2 to 3 s each on 4 vCPUs, summing to 40 s.", "Its runs, timed or not, include those on the perfect crystal, and the semilocal search for the defect's structures."]}}